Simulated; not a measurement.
{"formula": "MnSbS2Cl", "space_group": "Pnma", "property": "dielectric response", "method": {"name": "r²SCAN+rVV10 finite displacements for the vibrations and the Born charges, by forces and Berry phases, and PBEsol+U (U = 3.9 eV on Mn) perturbation theory for the electronic permittivity, at 0 K, in its magnetic order and averaged over that order's domains", "program": "dft", "known_error": "In our tests on magnetic insulators, nearly all with a U, PBEsol's electronic permittivity on its own structures was typically 17% above the measured one (17 crystals, whose mean errors ran from 5 to 40%), and in CrN, where it stood in as it does here, both permittivities were about 35% above those of one measured film."}, "notes": ["The indices and the reflectance, at normal incidence, hold well below the gap and above the vibrations, and the polarisability is by Clausius and Mossotti's relation. A single permittivity is a mean over directions, and the single index and the reflectance follow from the mean electronic permittivity. The principal indices are listed lowest first, and the birefringence is their spread.", "Tensors have x along a and y in the plane of a and b, and a Born tensor is that of the atom at its site's listed position, with a row for each direction of the field. An element's sites are numbered in the structure's order.", "The listed frequencies are harmonic, at Γ and transverse, with each degenerate set given once. Stability away from Γ wasn't calculated.", "The values leave out spin–orbit coupling.", "The remaining notes are on the crystal's structure and ground state.", "Without a U, the gap in r²SCAN+rVV10 of a compound with moments on an open d shell can be several times too narrow.", "r²SCAN+rVV10 can choose the wrong magnetic order, or give one to a crystal that really has none."], "caution": "Some of these results are doubtful; see the notes after them.", "values": {"static_permittivity": 27.3, "electronic_permittivity": 8.21, "ionic_permittivity": 19.0, "refractive_index": 2.86, "principal_refractive_indices": [2.657, 2.743, 3.169], "birefringence": 0.512, "reflectance_below_the_gap": 0.233, "electronic_polarisability_Å3_per_formula_unit": 18.3, "static_permittivity_tensor": [[13.7, 0, 0], [0, 49.1, 0], [0, 0, 19.0]], "electronic_permittivity_tensor": [[7.06, 0, 0], [0, 10.0, 0], [0, 0, 7.52]], "born_charges_e": [{"site": "Mn", "mean": 2.74, "tensor": [[2.43, 0, 0.34], [0, 2.78, 0], [0.96, 0, 3.01]]}, {"site": "Sb", "mean": 4.02, "tensor": [[3.03, 0, 0.36], [0, 5.97, 0], [0.67, 0, 3.07]]}, {"site": "S1", "mean": -2.49, "tensor": [[-2.03, 0, -0.05], [0, -3.14, 0], [0.53, 0, -2.29]]}, {"site": "S2", "mean": -2.55, "tensor": [[-1.86, 0, 0.69], [0, -3.74, 0], [0.8, 0, -2.06]]}, {"site": "Cl", "mean": -1.73, "tensor": [[-1.58, 0, -0.6], [0, -1.87, 0], [-0.28, 0, -1.73]]}], "infrared_active_frequencies_cm-1": [58, 61, 70, 89, 100, 116, 121, 124, 130, 158, 182, 190, 195, 218, 231, 232, 269, 281, 290, 292, 331, 337], "permittivity_that_each_adds": [0.02, 0.06, 3.27, 0.5, 0.72, 0.28, 0.04, 8.4, 0.46, 2.31, 1.24, 0.3, 0.44, 0.0, 0.04, 0.12, 0.18, 0.31, 0.05, 0.27, 0.02, 0.02], "other_optical_frequencies_cm-1": [43, 45, 45, 56, 57, 73, 74, 79, 81, 93, 98, 117, 125, 126, 130, 142, 177, 182, 189, 191, 199, 204, 205, 206, 222, 225, 227, 227, 236, 280, 280, 299, 308, 316, 322], "highest_polar_longitudinal_frequency_cm-1": 341}, "structure": {"cell": {"a": 9.403, "b": 3.805, "c": 12.167}, "sites": [["Mn", "4c", 0.0004, 0.25, 0.2352], ["Sb", "4c", 0.3089, 0.25, 0.9638], ["S", "4c", 0.0522, 0.25, 0.6152], ["S", "4c", 0.2442, 0.25, 0.3227], ["Cl", "4c", 0.439, 0.25, 0.6124]], "relaxed_in": "r²SCAN+rVV10", "starting_structure": "a calculated one from the Materials Project"}, "ground_state": {"method": "r²SCAN+rVV10", "program": "dft", "energy_above_hull_meV_per_atom": 0, "magnetic_order": "antiferromagnetic"}, "notes_on_the_results": {"notes": ["Those differ slightly, which adds to the error of any difference between the runs, and can by itself fail a check.", "Perturbation theory here doesn't take r²SCAN with spin, so the electronic permittivity is PBEsol+U's, on the same structure. HSE06 gave no electronic permittivity. The response to a field didn't converge with the k-points of our usual mesh, and no finer one was run. So PBEsol stood in for HSE06, with a U of 3.9 eV on Mn. In our tests PBEsol+U's value was 8 to 34% above HSE06's in seven magnets, and 81% in one with a narrow gap, so it doesn't compare well with another crystal's in HSE06.", "Of the 19.0 that the ions add to the mean permittivity, 8.40 comes from the vibration at 124 cm⁻¹ (kinetic energy 77% S and 12% Mn), 3.27 from that at 70 cm⁻¹ (46% Sb, 35% Mn and 18% Cl) and 2.31 from that at 158 cm⁻¹ (50% Mn and 48% S). The polar vibrations' mean frequency, weighted by what each adds and taken over inverse squares, is 110 cm⁻¹.", "The lowest optical vibration's kinetic energy is 94% Sb, and the highest one's 84% S and 15% Sb.", "The structure's symmetry forbids piezoelectricity.", "For comparison, the crystal was relaxed again and calculated wholly in PBEsol, with a U of 3.9 eV on Mn, without dispersion forces. Its volume there is 0.2% smaller. Its gap on the k-mesh is then 1.80 eV. That gives a mean electronic permittivity of 8.28 and a static one of 26.6, with the lowest vibration at 42 cm⁻¹. That relaxation, and any run in PBEsol with phonons or Berry phases, count in this record's times, but not in its values.", "A separate calculation in HSE06, on the structure that is given, and free to go on to a finer k-mesh, gave a mean electronic permittivity of 7.10."]}, "run_times": {"this_property": ["r²SCAN+rVV10 finite-difference Γ-point phonons with their ground state (40 atoms, 24 k-points, spin-polarised): 15 min on 16 vCPUs (AMD EPYC).", "r²SCAN+rVV10 single point with Berry-phase polarisation, 31 runs (40 atoms, 36 k-points, spin-polarised): 23 s to 1.9 min each on 16 vCPUs, summing to 35 min.", "HSE06 single point (40 atoms, 6 k-points, spin-polarised): 51 s on 16 vCPUs (AMD EPYC).", "HSE06 DFPT permittivity and Born charges with their ground state (40 atoms, 6 k-points, spin-polarised): 75 min on 32 vCPUs (AMD EPYC).", "PBEsol+U single point, 2 runs (40 atoms, spin-polarised): 9 s (12 k-points) and 24 s (54 k-points) on 16 vCPUs (AMD EPYC).", "PBEsol+U single point with band energies, 6 runs (40 atoms, 54 k-points, spin-polarised): from 30 s (bands at 10 k-points) to 81 s (bands at 56 k-points) on 16 vCPUs, summing to 6.2 min.", "PBEsol+U DFPT permittivity and Born charges with their ground state (40 atoms, 6 k-points, spin-polarised): 6.8 min on 16 vCPUs (AMD EPYC).", "PBEsol+U DFPT permittivity and Born charges with their ground state (40 atoms, 24 k-points, further k-points of its own for the field's response, spin-polarised): 6.0 min on 16 vCPUs (AMD EPYC).", "PBEsol+U relaxation, 2 runs (40 atoms, spin-polarised): 24 s (54 k-points, 2 steps) and 27 s (12 k-points, 8 steps) on 16 vCPUs (AMD EPYC).", "PBEsol+U DFPT Γ-point phonons, permittivity and Born charges with their ground state (40 atoms, 24 k-points, further k-points of its own for the field's response, spin-polarised): 10 min on 16 vCPUs (AMD EPYC).", "Together these used 61 vCPU-hours."]}}